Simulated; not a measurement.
{"formula": "HfFe4Ge2", "space_group": "P4_2/mnm", "property": "band gap", "method": {"name": "HSE06, without phonons or spin–orbit coupling", "program": "dft", "known_error": "In our tests HSE06 closed several narrow gaps, of up to 0.3 eV, and an optical one of 0.75 eV. A zero can also be false where the real crystal has a lower symmetry."}, "notes": ["The remaining notes are on the crystal's structure and ground state.", "r²SCAN puts the magnetic metals Cr, Fe and Co too low in energy beside many of their compounds, so one that has been made can seem unstable, most of all where that element is among its competing phases.", "r²SCAN can give a metal moments that are too large, or that the real one lacks, and can choose the wrong order."], "structure": {"cell": {"a": 7.004, "c": 3.983}, "sites": [["Hf", "2a", 0, 0, 0], ["Fe", "8i", 0.1374, 0.6053, 0], ["Ge", "4f", 0.29, 0.29, 0]], "relaxed_in": "r²SCAN", "starting_structure": "a calculated one, made by putting other elements into a structure from the Materials Project or the Crystallography Open Database and relaxing it with the learned potential PET-OMat"}, "values": {"band_gap_eV": 0.0}, "ground_state": {"method": "r²SCAN", "program": "dft", "energy_above_hull_meV_per_atom": 97, "band_gap_eV": 0.0, "band_gap_with_spin_orbit_eV": 0.0, "magnetic_order": "ferromagnetic"}, "notes_on_the_results": {"notes": ["Neither spin has a gap at the Fermi level in HSE06."]}, "run_times": {"this_property": ["HSE06 single point with band energies (14 atoms, 108 k-points, bands at 10 k-points, spin-polarised): 5.0 min on 16 vCPUs (Intel Xeon).", "HSE06 single point (14 atoms, 108 k-points, spin-polarised): 3.1 min on 16 vCPUs (Intel Xeon).", "Together these used 2.2 vCPU-hours."]}}